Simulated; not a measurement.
{"formula": "Rb2Al2Sb3", "space_group": "C2/m", "property": "relaxed structure and formation energy", "method": {"name": "r²SCAN+rVV10", "program": "dft"}, "notes": ["A learned potential took the relaxation's first steps, and DFT finished it. No distortion of lower symmetry was looked for, except any that an order of spins or orbitals brings, so the crystal may be unstable against one.", "The values with spin–orbit coupling rest on a further run, with no atom moved. All the others leave it out.", "The hull is built from a list of measured and predicted phases of these elements, in the same method. Most of those were relaxed by a learned potential and then loosely by DFT, which in a few left the potential's cell as it was.", "The states at the Fermi level are averaged over about 0.1 eV.", "A label such as Rb1 counts that element's sites, in the structure's order.", "The formation energy is relative to bcc Rb, fcc Al and rhombohedral Sb.", "Our list of phases has no other structure of this formula, so none was compared."], "structure": {"cell": {"a": 19.373, "b": 4.554, "c": 13.073, "beta": 124.67}, "sites": [["Rb", "4i", 0.1254, 0, 0.4792], ["Rb", "4i", 0.235, 0, 0.8454], ["Al", "4i", 0.0772, 0, 0.1362], ["Al", "4i", 0.4794, 0, 0.2089], ["Sb", "4i", 0.0894, 0, 0.9376], ["Sb", "4i", 0.3605, 0, 0.7265], ["Sb", "4i", 0.4357, 0, 0.3709]], "relaxed_in": "r²SCAN+rVV10", "before_relaxation": {"source": "a calculated one from the Alexandria database", "space_group": "C2/m", "cell": {"a": 19.757, "b": 4.631, "c": 13.204, "beta": 124.37}, "sites": [["Rb", "4i", 0.124, 0, 0.4765], ["Rb", "4i", 0.2357, 0, 0.8453], ["Al", "4i", 0.0759, 0, 0.1349], ["Al", "4i", 0.4807, 0, 0.208], ["Sb", "4i", 0.0883, 0, 0.9353], ["Sb", "4i", 0.3617, 0, 0.7301], ["Sb", "4i", 0.4369, 0, 0.3714]]}}, "values": {"formation_energy_eV_per_atom": -0.401, "energy_above_hull_meV_per_atom": 56, "cohesive_energy_eV_per_atom": 2.91, "band_gap_eV": 0.0, "states_at_fermi_level_per_eV_per_atom": 0.21, "unenhanced_sommerfeld_coefficient_mJ_per_K2_per_mol_of_atoms": 0.5, "density_g_per_cm3": 4.13, "volume_Å3_per_atom": 33.88, "magnetic_order": "none", "formation_energy_with_spin_orbit_eV_per_atom": -0.401, "band_gap_with_spin_orbit_eV": 0.0, "states_at_fermi_level_with_spin_orbit_per_eV_per_atom": 0.22, "dimensions_of_bonding": 3, "is_polar": false, "nearest_neighbours_Å": {"Al–Sb": 2.69, "Rb–Sb": 3.55}, "neighbours": {"Rb1": "7 Sb at 3.62 to 3.84 Å, 2 Al at 3.78 Å and 1 Rb at 3.98 Å [1 more Sb at 4.61 Å]", "Rb2": "6 Sb at 3.55 to 3.72 Å, 5 Rb (1 at 3.98, 2 at 4.38 and 2 at 4.55 Å) and 5 Al (2 at 4.18, 1 at 4.40 and 2 at 4.43 Å)", "Al1": "4 Sb (2 at 2.72, 1 at 2.74 and 1 at 2.79 Å) and 1 Al at 3.08 Å", "Al2": "4 Sb (1 at 2.69, 1 at 2.71 and 2 at 2.78 Å), 2 Al at 3.42 Å and 2 Rb at 3.78 Å", "Sb1": "4 Al (1 at 2.74, 2 at 2.78 and 1 at 2.79 Å) and 3 Rb (1 at 3.64 and 2 at 3.72 Å)", "Sb2": "3 Al (1 at 2.71 and 2 at 2.72 Å) and 4 Rb (1 at 3.55, 2 at 3.65 and 1 at 3.80 Å)", "Sb3": "1 Al at 2.69 Å, 1 Sb at 2.83 Å (Al–Sb–Sb 119°) and 6 Rb (2 at 3.62, 2 at 3.67 and 2 at 3.84 Å)"}, "lowest_mixture_of_other_formulas": [{"formula": "Rb3Al2Sb3", "space_group": "P2_1/m", "share_of_atoms": 0.571, "formation_energy_eV_per_atom": -0.528, "structure_is_by_analogy": true}, {"formula": "RbAlSb2", "space_group": "P4_2/mnm", "share_of_atoms": 0.286, "formation_energy_eV_per_atom": -0.423, "structure_is_from": "our own calculations"}, {"formula": "AlSb", "space_group": "F-43m", "share_of_atoms": 0.143, "formation_energy_eV_per_atom": -0.238, "structure_is_from": "the Materials Project"}], "energy_above_that_mixture_meV_per_atom": 56}, "notes_on_the_results": {"notes": ["The relaxed crystal is itself among the listed phases, one from Alexandria.", "No moments survive from a start with parallel spins.", "It has no gap, as the valence and conduction bands overlap, by at least 0.37 eV.", "With spin–orbit coupling it has no gap, as the valence and conduction bands overlap by at least 0.39 eV. Without it there is none, as they overlap by at least 0.37 eV. The two overlaps come from different k-points, so a change in them needn't all be the coupling's."], "on_the_method": {"known_error": "On compounds with a large volume per atom in our tests, it missed measured formation enthalpies by 0.06 eV per atom and volumes by 1.7% on average. Its competing phases and elements may have used any of our builds. Put on one zero, their energies agreed within 0.13 meV per atom in nine of ten, but about one magnetic run in fifty ended in another state."}}, "run_times": {"relaxation_and_ground_state": ["The learned potential PET-MAD, first guess at the structure, which DFT may not use (14 atoms): 12 s on 4 vCPUs (Intel Xeon).", "r²SCAN+rVV10 single point, 4 runs (14 atoms): from 17 s (81 k-points, light settings) to 59 s (225 k-points) on 4 vCPUs (Intel Xeon), summing to 2.0 min.", "r²SCAN+rVV10 relaxation, 2 runs (14 atoms): 20 s (96 k-points, 2 steps) and 34 s (48 k-points, 6 steps) on 4 vCPUs (Intel Xeon 6975P-C).", "r²SCAN+rVV10 single point with band energies, 3 runs (14 atoms, 108 k-points): from 24 s (bands at 24 k-points) to 41 s (bands at 156 k-points) on 4 vCPUs (Intel Xeon), summing to 1.7 min.", "r²SCAN+rVV10 single point with density of states (14 atoms, 48 k-points, 384-point k-mesh for the density of states): 21 s on 16 vCPUs (Intel Xeon).", "r²SCAN+rVV10+SOC single point with density of states (14 atoms, 48 k-points, 384-point k-mesh for the density of states): 5 s on one H100 GPU.", "r²SCAN+rVV10+SOC single point with band energies (14 atoms, 48 k-points, bands at 12 k-points): 3 s on one H100 GPU.", "Together these used 25 vCPU-minutes and 8 s of an H100."]}}